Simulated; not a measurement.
{"formula": "TlBiS2", "space_group": "R-3m", "property": "the band gap in LAK, TASK, mTASK or HLE17, semilocal stand-ins for a hybrid", "method": {"name": "a meta-GGA made for gaps, starting from the crystal as relaxed in r²SCAN+rVV10", "program": "VASP 6.6.1", "settings": {"functional": "TASK"}, "run_in": "TASK", "in_general": "Each meta-GGA is self-consistent on the ground state's structure and magnetic order, without spin–orbit coupling. In our tests against measured gaps, mean errors for s–p semiconductors and wide-gap insulators were: TASK +0.1 and −0.5 eV, mTASK +0.4 and +0.5, LAK −0.2 and −2.4, HLE17 −0.3 and −1.7, and r²SCAN −0.6 and −2.5. All were low for oxides with empty d shells, and TASK averaged −0.7 in oxides and fluorides. VASP gives the levels, and our own scripts find the band edges. Any check in GPAW calls Libxc through a wrapper of our own for LAK and HLE17, and makes some of its PAW files afresh.", "caveats": ["With Tl, Pb or Bi, TASK's gaps lay 0.9 eV over the measured ones on average in our 15 tests, partly for want of spin–orbit coupling."]}, "notes": ["With Tl, Pb or Bi, TASK's gaps lay 0.9 eV over the measured ones on average in our 15 tests, partly for want of spin–orbit coupling."], "structure": {"cell": {"a": 4.095, "c": 22.098}, "sites": [["Tl", "3a", 0, 0, 0], ["Bi", "3b", 0, 0, 0.5], ["S", "6c", 0, 0, 0.2376]], "relaxed_in": "r²SCAN+rVV10", "starting_structure": "a measured one from the Crystallography Open Database"}, "values": {"band_gap_in_TASK_in_eV": 1.35, "excess_of_the_least_direct_gap_over_the_band_gap_in_TASK_in_eV": 0}, "notes_on_the_results": {"notes": ["Band gap in TASK, by VASP, on the structure that r²SCAN+rVV10 gave: 1.35 eV, direct, at Γ.", "Band gap in r²SCAN+rVV10 itself, by our DFT code in the ground state: 0.60 eV, direct, at Γ."]}, "run_times": {"this_calculation": ["VASP, TASK ground state and band-edge search (4 atoms, 196 k-points): 67 s on 16 vCPUs (AMD EPYC)."]}}